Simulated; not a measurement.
{"formula": "Pd2CuSn", "space_group": "Pmma", "property": "plasma frequency and Fermi velocity", "method": {"name": "r²SCAN", "program": "The DFT code and BoltzTraP2 26.3.1", "known_error": "In our tests on 28 metals, its plasma frequencies missed the measured ones by 13% in the median and were mostly too high, most of all in the magnets Fe and FeSn, at 1.7 and 2.6 times the measured."}, "notes": ["BoltzTraP2 interpolated the bands from 6912 irreducible k-points. The sums over the Fermi surface are at 300 K, without spin–orbit coupling. The plasma frequency is Drude's, unscreened. All electrons are taken to have one mean free path λ, which isn't calculated. Correlations that make electrons heavier are left out."], "values": {"plasma_frequency_eV": 4.87, "rms_fermi_velocity_1e5_m_per_s": 4.74, "resistivity_times_mean_free_path_1e-16_ohm_m2": 11.1, "lowest_plasma_frequency_eV": 4.51, "highest_plasma_frequency_eV": 5.05, "resistivity_times_mean_free_path_along_best_axis_1e-16_ohm_m2": 10.8, "resistivity_times_mean_free_path_along_worst_axis_1e-16_ohm_m2": 11.3}, "structure": {"cell": {"a": 7.859, "b": 3.924, "c": 7.983}, "sites": [["Pd", "2e", 0.25, 0, 0.0026], ["Pd", "2f", 0.25, 0.5, 0.261], ["Pd", "4i", 0.0134, 0, 0.7383], ["Cu", "2e", 0.25, 0, 0.4953], ["Cu", "2f", 0.25, 0.5, 0.7466], ["Sn", "2b", 0, 0.5, 0], ["Sn", "2d", 0, 0.5, 0.5]], "relaxed_in": "r²SCAN", "starting_structure": "a calculated one from the Materials Cloud three-dimensional crystals database, as copied in the data set Massive Atomic Diversity"}, "ground_state": {"method": "r²SCAN", "program": "dft", "energy_above_hull_meV_per_atom": 73, "magnetic_order": "none"}, "notes_on_the_results": {"notes": ["The plasma frequency is 5.05 eV along b, 5.04 along c and 4.51 along a, with a root mean square of 4.87. On their own k-mesh, these sums have 0.62 states per eV and atom at the Fermi level.", "The resistivity times λ is 10.8 × 10⁻¹⁶ Ω m² along c, 11.3 along a and 11.3 along b, with a harmonic mean of 11.1.", "The remaining notes are on the crystal's structure and ground state.", "Another structure of this formula, one from Alexandria in space group Pmmn, lies 63 meV per atom below the crystal."]}, "run_times": {"this_property": ["r²SCAN single point with band energies, 26 runs (16 atoms, 192 k-points): from 15 s (bands at 63 k-points) to 58 s (bands at 629 k-points) on 16 vCPUs (AMD EPYC), summing to 17 min.", "BoltzTraP2, band interpolation and Boltzmann transport, 5 runs (16 atoms, 8 bands): from 7 s (63 irreducible k-points) to 46 s (2,592 irreducible k-points) on 4 vCPUs (AMD EPYC), summing to 79 s.", "BoltzTraP2, band interpolation and Boltzmann transport (16 atoms, 8 bands, 6,912 irreducible k-points): 2.4 min on 32 vCPUs (AMD EPYC).", "Together these used 5.9 vCPU-hours."]}}